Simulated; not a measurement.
{"formula": "SrRhCuSb2", "space_group": "P4/nmm", "property": "band gap", "method": {"name": "HSE06, without phonons or spin–orbit coupling, but for the values that name the coupling", "program": "dft", "known_error": "In our tests HSE06 closed several narrow gaps, of up to 0.3 eV, and an optical one of 0.75 eV. A zero can also be false where the real crystal has a lower symmetry."}, "values": {"band_gap_eV": 0.0, "band_gap_with_spin_orbit_eV": 0.0}, "structure": {"origin_choice": 2, "cell": {"a": 4.576, "c": 10.684}, "sites": [["Sr", "2c", 0.25, 0.25, 0.2422], ["Rh", "2c", 0.25, 0.25, 0.6199], ["Cu", "2a", 0.75, 0.25, 0], ["Sb", "2b", 0.75, 0.25, 0.5], ["Sb", "2c", 0.25, 0.25, 0.8671]], "relaxed_in": "r²SCAN", "starting_structure": "a calculated one from the Open Quantum Materials Database"}, "ground_state": {"method": "r²SCAN", "program": "dft", "energy_above_hull_meV_per_atom": 47, "band_gap_eV": 0.0, "band_gap_with_spin_orbit_eV": 0.0, "magnetic_order": "none"}, "notes_on_the_results": {"notes": ["When HSE06 is made self-consistent with spin–orbit coupling, there is still no gap."]}, "run_times": {"this_property": ["HSE06 single point with band energies (10 atoms, 72 k-points, bands at 5 k-points): 27 s on 16 vCPUs (AMD EPYC).", "r²SCAN+SOC single point with band energies (10 atoms, 147 k-points, with a search for the band edges over many further k-points): 10 s on 16 vCPUs (AMD EPYC).", "HSE06+SOC single point with band energies (10 atoms, 72 k-points, bands at 3 k-points): 2.2 min on 32 vCPUs (AMD EPYC).", "Together these used 79 vCPU-minutes."]}}